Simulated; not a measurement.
{"material": "CuZn on Si(111)", "family": "metallic compounds on silicon and germanium", "design": {"semiconductor": "Si", "face": "(111)", "contact": "CuZn"}, "name": "CuZn on Si(111)", "semiconductor": "Si", "semiconductor_face": "(111)", "contact": "CuZn", "contact_structure": "relaxed from COD 9008814", "contact_space_group": "Pm-3m", "spin": "none, so any magnetic order is left out", "terminating_element": null, "segregated_element": null, "method": "Periodic cells of alternating semiconductor and contact, each with two interfaces and its own orientation of the contact, which takes the strain. The learned potential PET-MAD chose each cell's endings and arrangement. Our DFT code then relaxed all but the semiconductor's middle in r²SCAN (PAW, 480 eV). A barrier joins r²SCAN's Fermi level to the bulk's HSE06 band edges through the electrostatic potential in that middle, with spin–orbit coupling in the valence edge. It and the interface energy are means of the cell's two interfaces. The interface energy is against the bulk semiconductor and the strained contact, whose strain energy is the learned potential's, at the chemical potentials given, which are in the middle of any range that is left free, and against the pure element for any added atoms. That with no reservoir has each cell at the potentials that favour it least, of those that the two crystals allow. A relaxation has settled once its forces are under 0.12 eV/Å and the next step promises under 0.03 eV, or once they are under 0.35 eV/Å and two steps have gained under 0.03 eV.", "check_against_measurements": {"summary": "This method failed its comparison with measurements on such contacts. Against published barriers of 12 compound contacts on Si and Ge, half of them sputtered nitrides and most with one reading, it was 0.30 eV off (root mean square). The difference between two contacts was 0.36 eV off, which is worse than the 0.26 eV of predicting none, and had the right sign in only 7 of 18 pairs that differ by 0.2 eV or more. Three of the nitrides, including the worst miss, had an amorphous layer at the interface, which the calculation lacks, but it fails without them too. SiGe and interface energies are unchecked. So these values are this method's, and aren't known to be a real contact's.", "properties": {}}, "notes": ["every interface is clean and at 0 K; the search lets the outer 3 to 4 Å of each crystal mix, which for a reactive metal can take up most or all of the contact, as that may be only 11 Å thick", "the search is short and can miss the lowest arrangement, and the barriers have no image lowering or band bending", "the k-mesh is shifted to leave out the zone's centre, so states at a band's very edge aren't sampled; a negative barrier means that the Fermi level lies in the band, and its size is rough", "VASP supplied the band edges' small steps from the k-mesh to the true extrema, and the spin–orbit shift"], "electron_barrier_eV": 0.62, "hole_barrier_eV": 0.49, "hse06_band_gap_eV": 1.12, "interface_energy_J_per_m2": 0.94, "interface_energy_with_no_reservoir_J_per_m2": 1.01, "values_are": "means over the cells", "cells_without_a_result": 0, "barrier_standard_error_eV": 0.07, "barrier_standard_error_is": "from the 0.14 eV by which such a contact's cells usually scatter", "chemical_potentials_against_the_elements_eV": {"Si": 0.0, "Cu": -0.11, "Zn": -0.11}, "cells": [{"contact_face": "(210)", "contact_strains_percent": [2.1, -1.2], "area_angstrom2": 76.9, "formula": "Cu36Si96Zn38", "electron_barrier_eV": 0.72, "hole_barrier_eV": 0.4, "interface_energy_J_per_m2": 0.94, "k_mesh": [4, 2, 1], "largest_force_eV_per_angstrom": 0.064, "relaxation_settled": true, "thickest_mixed_layer_angstrom": 0.0, "contact_atoms": 74, "contact_atoms_over_3.6_angstrom_from_the_semiconductors": 50, "structure_from_the_learned_potential": {"lattice_angstrom": [[0.0, 6.662, 0.0], [-11.539, 0.0, 0.0], [-3.096, -3.133, 37.491]], "species": ["Cu", "Cu", "Cu", "Cu", "Zn", "Zn", "Zn", "Zn", "Cu", "Cu", "Cu", "Zn", "Zn", "Zn", "Zn", "Cu", "Cu", "Cu", "Cu", "Zn", "Zn", "Zn", "Cu", "Si", "Si", "Si", "Si", "Si", "Si", "Si", "Si", "Si", "Si", "Si", "Si", "Si", "Si", "Si", "Si", "Si", "Si", "Si", "Si", "Si", "Si", "Si", "Si", "Si", "Si", "Si", "Si", "Si", "Si", "Si", "Si", "Si", "Si", "Si", "Si", "Si", "Si", "Si", "Si", "Si", "Si", "Si", "Si", "Si", "Si", "Si", "Si", "Si", "Si", "Si", "Si", "Si", "Si", "Si", "Si", "Si", "Si", "Si", "Si", "Si", "Si", "Si", "Si", "Si", "Si", "Si", "Si", "Si", "Si", "Si", "Si", "Si", "Si", "Si", "Si", "Si", "Si", "Si", "Si", "Si", "Si", "Si", "Si", "Si", "Si", "Si", "Si", "Si", "Si", "Si", "Si", "Si", "Si", "Si", "Si", "Cu", "Zn", "Zn", "Zn", "Cu", "Cu", "Cu", "Cu", "Zn", "Zn", "Zn", "Zn", "Cu", "Cu", "Cu", "Zn", "Zn", "Zn", "Zn", "Cu", "Cu", "Cu", "Cu", "Zn", "Zn", "Zn", "Zn", "Cu", "Cu", "Cu", "Cu", "Zn", "Zn", "Zn", "Zn", "Cu", "Cu", "Cu", "Cu", "Zn", "Zn", "Zn", "Zn", "Cu", "Cu", "Cu", "Cu", "Zn", "Zn", "Zn", "Zn"], "cartesian_positions_angstrom": [[-3.79, 0.258, -15.937], [-0.823, 0.399, -15.904], [-6.543, 0.441, -15.877], [-9.5, 0.459, -15.78], [-2.378, 4.884, -15.685], [-8.012, 5.048, -15.6], [-10.947, 5.01, -15.588], [-5.046, 4.769, -15.564], [-6.661, 2.984, -15.059], [-9.479, 3.003, -15.049], [-0.833, 3.031, -14.981], [-2.302, 1.149, -14.082], [-5.033, 1.369, -14.014], [-11.014, 1.149, -13.8], [-8.011, 1.186, -13.797], [-1.082, 5.6, -13.724], [-6.407, 5.784, -13.733], [-9.49, 5.745, -13.675], [-3.775, 5.838, -13.517], [-2.723, 3.578, -13.448], [-7.995, 3.806, -13.196], [-10.886, 3.775, -13.149], [-5.225, 3.694, -13.083], [-3.872, 2.263, -11.528], [-1.906, 5.562, -11.514], [-5.74, 5.556, -11.479], [-9.604, 5.515, -11.368], [-11.506, 2.179, -11.364], [-7.714, 2.17, -11.343], [-3.824, 6.688, -10.682], [-1.922, 3.338, -10.626], [-11.536, 6.622, -10.573], [-7.666, 6.612, -10.57], [-5.782, 3.334, -10.569], [-9.609, 3.294, -10.496], [-3.833, 0.03, -8.295], [-1.93, 3.34, -8.264], [0.003, 6.676, -8.231], [-7.673, 6.67, -8.226], [-5.741, 3.35, -8.223], [-9.616, 3.348, -8.173], [-3.827, 4.478, -7.465], [-1.923, 1.124, -7.462], [-5.751, 1.122, -7.46], [-0.015, 4.458, -7.449], [-9.603, 1.115, -7.45], [-7.676, 4.455, -7.443], [-5.77, 1.11, -5.104], [-7.693, 4.442, -5.104], [-1.923, 1.11, -5.104], [-3.846, 4.442, -5.104], [-9.616, 1.11, -5.104], [0.0, 4.442, -5.104], [-3.846, 2.221, -4.318], [-5.77, 5.552, -4.318], [0.0, 2.221, -4.318], [-1.923, 5.552, -4.318], [-7.693, 2.221, -4.318], [-9.616, 5.552, -4.318], [-3.846, 2.221, -1.963], [-5.77, 5.552, -1.963], [0.0, 2.221, -1.963], [-1.923, 5.552, -1.963], [-7.693, 2.221, -1.963], [-9.616, 5.552, -1.963], [-1.923, 3.331, -1.178], [-3.846, 6.662, -1.178], [-9.616, 3.331, -1.178], [0.0, 6.662, -1.178], [-5.77, 3.331, -1.178], [-7.693, 6.662, -1.178], [-1.923, 3.331, 1.178], [-3.846, 6.662, 1.178], [-9.616, 3.331, 1.178], [0.0, 6.662, 1.178], [-5.77, 3.331, 1.178], [-7.693, 6.662, 1.178], [0.0, 4.442, 1.963], [-1.923, 1.11, 1.963], [-7.693, 4.442, 1.963], [-9.616, 1.11, 1.963], [-3.846, 4.442, 1.963], [-5.77, 1.11, 1.963], [0.0, 4.442, 4.318], [-1.923, 1.11, 4.318], [-7.693, 4.442, 4.318], [-9.616, 1.11, 4.318], [-3.846, 4.442, 4.318], [-5.77, 1.11, 4.318], [-9.616, 5.552, 5.104], [0.0, 2.221, 5.104], [-5.77, 5.552, 5.104], [-7.693, 2.221, 5.104], [-1.923, 5.552, 5.104], [-3.846, 2.221, 5.104], [-7.691, 2.221, 7.454], [-0.024, 2.221, 7.45], [-9.629, 5.567, 7.454], [-5.775, 5.546, 7.467], [-1.948, 5.561, 7.466], [-3.862, 2.203, 7.472], [-9.624, 3.333, 8.181], [-1.951, 3.332, 8.231], [-7.693, 0.004, 8.231], [-0.023, 6.671, 8.233], [-5.767, 3.328, 8.267], [-3.866, 6.645, 8.297], [-9.62, 3.374, 10.508], [-1.907, 3.334, 10.586], [-7.696, 0.043, 10.579], [-0.03, 0.058, 10.584], [-5.77, 3.333, 10.632], [-3.866, 6.642, 10.688], [-11.515, 4.497, 11.361], [-7.719, 4.491, 11.372], [-9.632, 1.15, 11.384], [-1.954, 1.112, 11.502], [-5.786, 1.102, 11.523], [-3.812, 4.409, 11.548], [-2.455, 2.985, 13.098], [-8.308, 2.891, 13.164], [-11.193, 2.867, 13.202], [-4.973, 3.074, 13.437], [-3.868, 0.835, 13.544], [-9.71, 0.922, 13.69], [-6.581, 1.054, 13.735], [-1.247, 0.9, 13.748], [-11.19, 5.488, 13.817], [-8.183, 5.519, 13.809], [-2.614, 5.311, 14.038], [-5.342, 5.514, 14.093], [-6.828, 3.648, 15.003], [-0.994, 3.682, 15.066], [-9.713, 3.668, 15.064], [-2.613, 1.904, 15.58], [-8.247, 1.659, 15.603], [-11.177, 1.625, 15.617], [-5.286, 1.785, 15.693], [-9.691, 6.212, 15.8], [-1.107, 6.24, 15.902], [-6.833, 6.263, 15.913], [-3.866, 6.414, 15.957], [-11.122, 4.438, 16.913], [-8.253, 4.414, 16.885], [-5.272, 4.402, 16.761], [-2.616, 4.375, 16.771], [-9.72, 2.445, 17.586], [-6.805, 2.486, 17.575], [-3.912, 2.427, 17.693], [-1.065, 2.488, 17.587], [-11.149, 0.349, 17.921], [-8.282, 0.36, 17.89], [-5.376, 0.362, 17.931], [-2.465, 0.376, 17.973], [-9.656, 5.116, 18.801], [-6.79, 5.109, 18.749], [-3.957, 5.086, 18.76], [-1.094, 5.079, 18.708], [-11.135, 3.186, 19.594], [-8.289, 3.16, 19.54], [-5.38, 3.174, 19.577], [-2.467, 3.175, 19.618], [-9.684, 1.044, 19.923], [-6.842, 1.107, 19.813], [-3.946, 1.052, 19.933], [-1.025, 1.09, 19.924], [-11.17, 5.76, 20.591], [-8.133, 5.826, 20.732], [-5.478, 5.798, 20.745], [-2.5, 5.787, 20.627]]}, "structure_relaxed_in_r2scan": {"lattice_angstrom": [[0.0, 6.662, 0.0], [-11.539, 0.0, 0.0], [-3.099, -2.993, 37.573]], "species": ["Cu", "Cu", "Cu", "Cu", "Zn", "Zn", "Zn", "Zn", "Cu", "Cu", "Cu", "Zn", "Zn", "Zn", "Zn", "Cu", "Cu", "Cu", "Cu", "Zn", "Zn", "Zn", "Cu", "Si", "Si", "Si", "Si", "Si", "Si", "Si", "Si", "Si", "Si", "Si", "Si", "Si", "Si", "Si", "Si", "Si", "Si", "Si", "Si", "Si", "Si", "Si", "Si", "Si", "Si", "Si", "Si", "Si", "Si", "Si", "Si", "Si", "Si", "Si", "Si", "Si", "Si", "Si", "Si", "Si", "Si", "Si", "Si", "Si", "Si", "Si", "Si", "Si", "Si", "Si", "Si", "Si", "Si", "Si", "Si", "Si", "Si", "Si", "Si", "Si", "Si", "Si", "Si", "Si", "Si", "Si", "Si", "Si", "Si", "Si", "Si", "Si", "Si", "Si", "Si", "Si", "Si", "Si", "Si", "Si", "Si", "Si", "Si", "Si", "Si", "Si", "Si", "Si", "Si", "Si", "Si", "Si", "Si", "Si", "Si", "Cu", "Zn", "Zn", "Zn", "Cu", "Cu", "Cu", "Cu", "Zn", "Zn", "Zn", "Zn", "Cu", "Cu", "Cu", "Zn", "Zn", "Zn", "Zn", "Cu", "Cu", "Cu", "Cu", "Zn", "Zn", "Zn", "Zn", "Cu", "Cu", "Cu", "Cu", "Zn", "Zn", "Zn", "Zn", "Cu", "Cu", "Cu", "Cu", "Zn", "Zn", "Zn", "Zn", "Cu", "Cu", "Cu", "Cu", "Zn", "Zn", "Zn", "Zn"], "cartesian_positions_angstrom": [[-3.79, 0.225, -15.919], [-0.83, 0.334, -15.918], [-6.557, 0.393, -15.922], [-9.501, 0.402, -15.788], [-2.387, 4.822, -15.738], [-8.014, 4.988, -15.625], [-10.942, 4.953, -15.616], [-5.08, 4.74, -15.63], [-6.652, 2.94, -15.108], [-9.493, 2.962, -15.091], [-0.851, 2.989, -15.039], [-2.306, 1.131, -14.117], [-5.051, 1.334, -14.041], [-11.01, 1.144, -13.819], [-8.042, 1.184, -13.817], [-1.126, 5.596, -13.752], [-6.414, 5.791, -13.753], [-9.486, 5.738, -13.672], [-3.792, 5.803, -13.583], [-2.744, 3.553, -13.485], [-7.986, 3.786, -13.244], [-10.917, 3.778, -13.198], [-5.245, 3.683, -13.11], [-3.869, 2.28, -11.523], [-1.906, 5.582, -11.532], [-5.724, 5.59, -11.51], [-9.605, 5.524, -11.377], [-11.492, 2.206, -11.368], [-7.73, 2.223, -11.342], [-3.816, 6.699, -10.684], [-1.914, 3.362, -10.632], [-11.532, 6.637, -10.592], [-7.666, 6.635, -10.61], [-5.781, 3.368, -10.588], [-9.616, 3.328, -10.457], [-3.832, 0.037, -8.298], [-1.925, 3.346, -8.261], [-0.003, 6.681, -8.236], [-7.669, 6.68, -8.246], [-5.748, 3.355, -8.228], [-9.614, 3.346, -8.142], [-3.831, 4.478, -7.472], [-1.924, 1.127, -7.462], [-5.749, 1.123, -7.465], [-0.014, 4.46, -7.448], [-9.605, 1.104, -7.45], [-7.673, 4.462, -7.447], [-5.77, 1.11, -5.104], [-7.693, 4.442, -5.104], [-1.923, 1.11, -5.104], [-3.846, 4.442, -5.104], [-9.616, 1.11, -5.104], [0.0, 4.442, -5.104], [-3.846, 2.221, -4.318], [-5.77, 5.552, -4.318], [0.0, 2.221, -4.318], [-1.923, 5.552, -4.318], [-7.693, 2.221, -4.318], [-9.616, 5.552, -4.318], [-3.846, 2.221, -1.963], [-5.77, 5.552, -1.963], [0.0, 2.221, -1.963], [-1.923, 5.552, -1.963], [-7.693, 2.221, -1.963], [-9.616, 5.552, -1.963], [-1.923, 3.331, -1.178], [-3.846, 6.662, -1.178], [-9.616, 3.331, -1.178], [0.0, 6.662, -1.178], [-5.77, 3.331, -1.178], [-7.693, 6.662, -1.178], [-1.923, 3.331, 1.178], [-3.846, 6.662, 1.178], [-9.616, 3.331, 1.178], [0.0, 6.662, 1.178], [-5.77, 3.331, 1.178], [-7.693, 6.662, 1.178], [0.0, 4.442, 1.963], [-1.923, 1.11, 1.963], [-7.693, 4.442, 1.963], [-9.616, 1.11, 1.963], [-3.846, 4.442, 1.963], [-5.77, 1.11, 1.963], [0.0, 4.442, 4.318], [-1.923, 1.11, 4.318], [-7.693, 4.442, 4.318], [-9.616, 1.11, 4.318], [-3.846, 4.442, 4.318], [-5.77, 1.11, 4.318], [-9.616, 5.552, 5.104], [0.0, 2.221, 5.104], [-5.77, 5.552, 5.104], [-7.693, 2.221, 5.104], [-1.923, 5.552, 5.104], [-3.846, 2.221, 5.104], [-7.677, 2.207, 7.447], [-0.02, 2.203, 7.447], [-9.626, 5.561, 7.449], [-5.767, 5.536, 7.461], [-1.944, 5.542, 7.464], [-3.858, 2.186, 7.472], [-9.618, 3.32, 8.142], [-1.943, 3.311, 8.232], [-7.688, -0.015, 8.23], [-0.024, 6.647, 8.244], [-5.764, 3.317, 8.259], [-3.86, 6.627, 8.298], [-9.611, 3.334, 10.458], [-1.906, 3.294, 10.593], [-7.697, 0.022, 10.584], [-0.024, 0.026, 10.607], [-5.771, 3.301, 10.629], [-3.87, 6.623, 10.682], [-11.496, 4.44, 11.342], [-7.732, 4.456, 11.363], [-9.623, 1.135, 11.369], [-1.963, 1.068, 11.511], [-5.783, 1.077, 11.52], [-3.82, 4.382, 11.531], [-2.431, 2.97, 13.104], [-8.276, 2.859, 13.186], [-11.205, 2.859, 13.229], [-4.938, 3.077, 13.468], [-3.863, 0.841, 13.578], [-9.711, 0.904, 13.664], [-6.539, 1.037, 13.742], [-1.243, 0.865, 13.748], [-11.161, 5.464, 13.814], [-8.186, 5.497, 13.802], [-2.593, 5.321, 14.04], [-5.347, 5.505, 14.103], [-6.811, 3.647, 15.028], [-1.007, 3.687, 15.088], [-9.698, 3.673, 15.071], [-2.585, 1.89, 15.621], [-8.252, 1.675, 15.609], [-11.171, 1.645, 15.617], [-5.277, 1.804, 15.726], [-9.689, 6.225, 15.779], [-1.098, 6.251, 15.925], [-6.827, 6.288, 15.907], [-3.873, 6.404, 15.913], [-11.106, 4.464, 16.912], [-8.26, 4.44, 16.895], [-5.28, 4.422, 16.799], [-2.625, 4.39, 16.786], [-9.727, 2.476, 17.657], [-6.812, 2.505, 17.587], [-3.926, 2.464, 17.741], [-1.05, 2.526, 17.648], [-11.133, 0.357, 17.913], [-8.278, 0.377, 17.896], [-5.35, 0.364, 17.945], [-2.512, 0.396, 17.973], [-9.651, 5.131, 18.85], [-6.801, 5.152, 18.759], [-3.954, 5.107, 18.801], [-1.104, 5.128, 18.709], [-11.152, 3.245, 19.651], [-8.249, 3.205, 19.599], [-5.41, 3.239, 19.614], [-2.478, 3.225, 19.667], [-9.705, 1.071, 19.912], [-6.83, 1.142, 19.817], [-3.951, 1.105, 19.977], [-1.024, 1.131, 19.906], [-11.188, 5.812, 20.64], [-8.133, 5.891, 20.765], [-5.474, 5.854, 20.755], [-2.497, 5.838, 20.664]]}}, {"contact_face": "(100)", "contact_strains_percent": [-3.2, -6.8], "area_angstrom2": 76.9, "formula": "Cu40Si97Zn49", "electron_barrier_eV": 0.51, "hole_barrier_eV": 0.61, "interface_energy_J_per_m2": 0.91, "k_mesh": [4, 4, 1], "largest_force_eV_per_angstrom": 0.028, "relaxation_settled": true, "thickest_mixed_layer_angstrom": 0.1, "contact_atoms": 89, "contact_atoms_over_3.6_angstrom_from_the_semiconductors": 65, "structure_from_the_learned_potential": {"lattice_angstrom": [[-7.693, 0.0, 0.0], [1.923, -9.993, 0.0], [1.557, 2.202, 40.338]], "species": ["Zn", "Zn", "Zn", "Zn", "Zn", "Zn", "Zn", "Zn", "Zn", "Zn", "Cu", "Cu", "Cu", "Cu", "Cu", "Cu", "Cu", "Cu", "Cu", "Cu", "Zn", "Zn", "Zn", "Zn", "Zn", "Zn", "Zn", "Zn", "Zn", "Zn", "Si", "Si", "Si", "Si", "Si", "Si", "Si", "Si", "Si", "Si", "Si", "Si", "Si", "Si", "Si", "Si", "Si", "Si", "Si", "Si", "Si", "Si", "Si", "Si", "Si", "Si", "Si", "Si", "Si", "Si", "Si", "Si", "Si", "Si", "Si", "Si", "Si", "Si", "Si", "Si", "Si", "Si", "Si", "Si", "Si", "Si", "Si", "Si", "Si", "Si", "Si", "Si", "Si", "Si", "Si", "Si", "Si", "Si", "Si", "Si", "Si", "Si", "Si", "Si", "Si", "Si", "Si", "Si", "Si", "Si", "Si", "Si", "Si", "Si", "Si", "Si", "Si", "Si", "Si", "Si", "Si", "Si", "Si", "Si", "Si", "Si", "Si", "Si", "Si", "Si", "Si", "Si", "Si", "Si", "Si", "Si", "Zn", "Zn", "Zn", "Zn", "Zn", "Zn", "Zn", "Zn", "Zn", "Si", "Cu", "Cu", "Cu", "Cu", "Cu", "Cu", "Cu", "Cu", "Cu", "Cu", "Zn", "Zn", "Zn", "Zn", "Zn", "Zn", "Zn", "Zn", "Zn", "Zn", "Cu", "Cu", "Cu", "Cu", "Cu", "Cu", "Cu", "Cu", "Cu", "Cu", "Zn", "Zn", "Zn", "Zn", "Zn", "Zn", "Zn", "Zn", "Zn", "Zn", "Cu", "Cu", "Cu", "Cu", "Cu", "Cu", "Cu", "Cu", "Cu", "Cu"], "cartesian_positions_angstrom": [[-0.914, -7.117, -16.966], [-4.762, -7.115, -16.963], [-6.669, -5.077, -16.96], [-2.824, -5.076, -16.962], [-0.803, -3.102, -16.954], [-2.74, -9.089, -16.95], [-4.646, -3.104, -16.951], [-2.682, -1.098, -16.945], [-6.53, -1.098, -16.943], [1.102, -9.088, -16.95], [0.948, -7.054, -15.34], [-2.896, -7.054, -15.341], [-4.799, -5.137, -15.33], [-0.953, -5.137, -15.332], [-6.538, -3.071, -15.321], [-2.69, -3.07, -15.32], [-4.641, -9.121, -15.312], [-0.796, -9.12, -15.31], [-0.699, -1.1, -15.293], [-4.544, -1.098, -15.293], [-2.858, -5.07, -13.713], [-6.705, -5.07, -13.713], [-4.813, -7.115, -13.707], [-0.966, -7.114, -13.706], [-6.476, -1.1, -13.693], [-2.63, -1.099, -13.692], [-4.618, -3.133, -13.68], [1.119, -9.048, -13.681], [-0.771, -3.134, -13.678], [-2.729, -9.047, -13.679], [-5.788, -7.797, -11.483], [-1.942, -7.796, -11.483], [-3.776, -4.413, -11.477], [0.071, -4.414, -11.476], [-5.79, -1.108, -11.4], [-1.943, -1.108, -11.4], [-3.851, -6.658, -10.669], [-0.004, -6.659, -10.67], [-1.877, -3.329, -10.603], [-5.724, -3.329, -10.603], [-0.012, -0.002, -10.591], [-3.859, -0.002, -10.591], [-3.849, -6.658, -8.28], [-0.001, -6.658, -8.282], [-5.738, -3.334, -8.242], [-1.892, -3.335, -8.242], [-0.008, 0.009, -8.234], [-3.856, 0.009, -8.234], [-1.922, -5.557, -7.47], [-5.766, -5.557, -7.471], [-0.008, -8.87, -7.461], [-3.854, -8.871, -7.462], [0.024, -2.218, -7.46], [-3.822, -2.219, -7.462], [0.0, -2.221, -5.104], [0.0, -8.883, -5.104], [-3.846, -2.221, -5.104], [-3.846, -8.883, -5.104], [-5.77, -5.552, -5.104], [-1.923, -5.552, -5.104], [-5.77, -1.11, -4.318], [-5.77, -7.773, -4.318], [-1.923, -1.11, -4.318], [-1.923, -7.773, -4.318], [-3.846, -4.442, -4.318], [0.0, -4.442, -4.318], [-5.77, -1.11, -1.963], [-5.77, -7.773, -1.963], [-1.923, -1.11, -1.963], [-1.923, -7.773, -1.963], [-3.846, -4.442, -1.963], [0.0, -4.442, -1.963], [-3.846, 0.0, -1.178], [-3.846, -6.662, -1.178], [0.0, 0.0, -1.178], [0.0, -6.662, -1.178], [-1.923, -3.331, -1.178], [-5.77, -3.331, -1.178], [-3.846, 0.0, 1.178], [-3.846, -6.662, 1.178], [0.0, 0.0, 1.178], [0.0, -6.662, 1.178], [-1.923, -3.331, 1.178], [-5.77, -3.331, 1.178], [0.0, -8.883, 1.963], [-1.923, -5.552, 1.963], [-3.846, -8.883, 1.963], [-5.77, -5.552, 1.963], [0.0, -2.221, 1.963], [-3.846, -2.221, 1.963], [0.0, -8.883, 4.318], [-1.923, -5.552, 4.318], [-3.846, -8.883, 4.318], [-5.77, -5.552, 4.318], [0.0, -2.221, 4.318], [-3.846, -2.221, 4.318], [-5.77, -7.773, 5.104], [0.0, -4.442, 5.104], [-1.923, -7.773, 5.104], [-3.846, -4.442, 5.104], [-5.77, -1.11, 5.104], [-1.923, -1.11, 5.104], [-5.798, -7.772, 7.458], [-1.95, -7.775, 7.459], [-1.916, -1.125, 7.46], [-5.755, -1.117, 7.465], [-3.856, -4.434, 7.467], [-0.006, -4.438, 7.474], [-7.684, -0.009, 8.221], [-3.881, -6.657, 8.229], [-0.036, -6.663, 8.244], [-3.826, -0.004, 8.244], [-5.772, -3.332, 8.28], [-1.928, -3.339, 8.282], [-7.656, -0.013, 10.57], [-3.913, -6.666, 10.583], [-0.058, -6.656, 10.608], [-1.891, -9.984, 10.61], [-5.783, -3.332, 10.671], [-1.944, -3.344, 10.674], [-3.818, -8.883, 11.377], [0.074, -8.881, 11.392], [-5.854, -5.577, 11.471], [-0.006, -2.202, 11.476], [-2.021, -5.593, 11.478], [-3.847, -2.193, 11.486], [-5.079, -6.829, 13.631], [-6.972, -0.976, 13.625], [-3.193, -0.98, 13.679], [-4.917, -2.891, 13.692], [-1.075, -2.895, 13.683], [-3.246, -8.896, 13.68], [0.825, -4.905, 13.696], [-1.305, -6.835, 13.685], [-3.019, -4.916, 13.706], [0.519, -8.878, 13.74], [-5.236, -8.893, 15.189], [-1.254, -0.834, 15.222], [-1.321, -8.902, 15.237], [0.646, -6.947, 15.244], [-5.112, -0.879, 15.296], [-3.215, -6.921, 15.31], [-4.941, -4.858, 15.318], [-6.844, -2.929, 15.324], [-1.084, -4.854, 15.324], [-2.99, -2.942, 15.327], [-3.212, -8.896, 16.88], [-7.019, -0.883, 16.906], [-1.236, -6.894, 16.912], [-3.141, -0.901, 16.91], [-5.111, -6.908, 16.913], [-1.13, -2.858, 16.929], [0.78, -4.927, 16.93], [-3.07, -4.916, 16.94], [-4.981, -2.878, 16.943], [0.656, -8.893, 16.955], [-3.156, -6.912, 18.513], [-3.086, -2.898, 18.533], [-5.028, -4.895, 18.534], [0.694, -6.898, 18.548], [-1.252, -8.894, 18.526], [-5.068, -0.88, 18.514], [-6.94, -2.896, 18.532], [-1.173, -4.89, 18.53], [-5.072, -8.895, 18.55], [-1.213, -0.894, 18.551], [-1.22, -6.894, 20.15], [-1.203, -2.894, 20.155], [-3.133, -4.903, 20.144], [-5.052, -6.891, 20.155], [0.716, -8.891, 20.154], [-3.133, -0.896, 20.151], [-5.049, -2.886, 20.145], [0.711, -4.895, 20.153], [-3.121, -8.891, 20.159], [-6.964, -0.9, 20.159], [-3.121, -6.9, 21.779], [-3.16, -2.904, 21.768], [-5.091, -4.886, 21.766], [0.724, -6.901, 21.77], [-1.164, -8.891, 21.779], [-5.029, -0.889, 21.78], [-7.003, -2.903, 21.771], [-1.248, -4.889, 21.769], [-5.012, -8.89, 21.773], [-1.186, -0.888, 21.771]]}, "structure_relaxed_in_r2scan": {"lattice_angstrom": [[-7.693, 0.0, 0.0], [1.923, -9.993, 0.0], [1.588, 2.185, 40.278]], "species": ["Zn", "Zn", "Zn", "Zn", "Zn", "Zn", "Zn", "Zn", "Zn", "Zn", "Cu", "Cu", "Cu", "Cu", "Cu", "Cu", "Cu", "Cu", "Cu", "Cu", "Zn", "Zn", "Zn", "Zn", "Zn", "Zn", "Zn", "Zn", "Zn", "Zn", "Si", "Si", "Si", "Si", "Si", "Si", "Si", "Si", "Si", "Si", "Si", "Si", "Si", "Si", "Si", "Si", "Si", "Si", "Si", "Si", "Si", "Si", "Si", "Si", "Si", "Si", "Si", "Si", "Si", "Si", "Si", "Si", "Si", "Si", "Si", "Si", "Si", "Si", "Si", "Si", "Si", "Si", "Si", "Si", "Si", "Si", "Si", "Si", "Si", "Si", "Si", "Si", "Si", "Si", "Si", "Si", "Si", "Si", "Si", "Si", "Si", "Si", "Si", "Si", "Si", "Si", "Si", "Si", "Si", "Si", "Si", "Si", "Si", "Si", "Si", "Si", "Si", "Si", "Si", "Si", "Si", "Si", "Si", "Si", "Si", "Si", "Si", "Si", "Si", "Si", "Si", "Si", "Si", "Si", "Si", "Si", "Zn", "Zn", "Zn", "Zn", "Zn", "Zn", "Zn", "Zn", "Zn", "Si", "Cu", "Cu", "Cu", "Cu", "Cu", "Cu", "Cu", "Cu", "Cu", "Cu", "Zn", "Zn", "Zn", "Zn", "Zn", "Zn", "Zn", "Zn", "Zn", "Zn", "Cu", "Cu", "Cu", "Cu", "Cu", "Cu", "Cu", "Cu", "Cu", "Cu", "Zn", "Zn", "Zn", "Zn", "Zn", "Zn", "Zn", "Zn", "Zn", "Zn", "Cu", "Cu", "Cu", "Cu", "Cu", "Cu", "Cu", "Cu", "Cu", "Cu"], "cartesian_positions_angstrom": [[-0.936, -7.112, -16.945], [-4.789, -7.105, -16.943], [-6.701, -5.078, -16.926], [-2.858, -5.076, -16.934], [-0.812, -3.091, -16.936], [-2.746, -9.074, -16.935], [-4.656, -3.091, -16.933], [-2.689, -1.084, -16.913], [-6.538, -1.086, -16.919], [1.092, -9.073, -16.939], [0.916, -7.06, -15.329], [-2.934, -7.052, -15.334], [-4.83, -5.141, -15.317], [-0.983, -5.14, -15.325], [-6.544, -3.065, -15.325], [-2.696, -3.068, -15.326], [-4.649, -9.106, -15.309], [-0.8, -9.108, -15.302], [-0.696, -1.077, -15.31], [-4.547, -1.075, -15.31], [-2.881, -5.053, -13.725], [-6.738, -5.057, -13.726], [-4.847, -7.106, -13.712], [-1.006, -7.102, -13.718], [-6.478, -1.117, -13.71], [-2.626, -1.118, -13.715], [-4.615, -3.117, -13.717], [1.114, -9.066, -13.689], [-0.765, -3.115, -13.712], [-2.74, -9.059, -13.693], [-5.761, -7.796, -11.463], [-1.915, -7.797, -11.463], [-3.764, -4.428, -11.465], [0.084, -4.426, -11.462], [-5.811, -1.108, -11.396], [-1.965, -1.112, -11.396], [-3.83, -6.663, -10.649], [0.017, -6.662, -10.651], [-1.866, -3.333, -10.609], [-5.713, -3.331, -10.608], [-0.028, -0.005, -10.589], [-3.874, -0.005, -10.59], [-3.836, -6.67, -8.27], [0.01, -6.67, -8.271], [-5.728, -3.342, -8.246], [-1.883, -3.342, -8.246], [-0.018, -0.002, -8.232], [-3.864, -0.002, -8.233], [-1.913, -5.562, -7.47], [-5.759, -5.562, -7.47], [-0.014, -8.883, -7.46], [-3.86, -8.883, -7.461], [0.031, -2.228, -7.464], [-3.815, -2.228, -7.463], [0.0, -2.221, -5.104], [0.0, -8.883, -5.104], [-3.846, -2.221, -5.104], [-3.846, -8.883, -5.104], [-5.77, -5.552, -5.104], [-1.923, -5.552, -5.104], [-5.77, -1.11, -4.318], [-5.77, -7.773, -4.318], [-1.923, -1.11, -4.318], [-1.923, -7.773, -4.318], [-3.846, -4.442, -4.318], [0.0, -4.442, -4.318], [-5.77, -1.11, -1.963], [-5.77, -7.773, -1.963], [-1.923, -1.11, -1.963], [-1.923, -7.773, -1.963], [-3.846, -4.442, -1.963], [0.0, -4.442, -1.963], [-3.846, 0.0, -1.178], [-3.846, -6.662, -1.178], [0.0, 0.0, -1.178], [0.0, -6.662, -1.178], [-1.923, -3.331, -1.178], [-5.77, -3.331, -1.178], [-3.846, 0.0, 1.178], [-3.846, -6.662, 1.178], [0.0, 0.0, 1.178], [0.0, -6.662, 1.178], [-1.923, -3.331, 1.178], [-5.77, -3.331, 1.178], [0.0, -8.883, 1.963], [-1.923, -5.552, 1.963], [-3.846, -8.883, 1.963], [-5.77, -5.552, 1.963], [0.0, -2.221, 1.963], [-3.846, -2.221, 1.963], [0.0, -8.883, 4.318], [-1.923, -5.552, 4.318], [-3.846, -8.883, 4.318], [-5.77, -5.552, 4.318], [0.0, -2.221, 4.318], [-3.846, -2.221, 4.318], [-5.77, -7.773, 5.104], [0.0, -4.442, 5.104], [-1.923, -7.773, 5.104], [-3.846, -4.442, 5.104], [-5.77, -1.11, 5.104], [-1.923, -1.11, 5.104], [-5.805, -7.767, 7.459], [-1.956, -7.768, 7.461], [-1.914, -1.118, 7.459], [-5.753, -1.113, 7.468], [-3.864, -4.429, 7.469], [-0.016, -4.432, 7.476], [-7.681, -0.001, 8.219], [-3.891, -6.65, 8.232], [-0.045, -6.657, 8.248], [-3.822, 0.004, 8.245], [-5.786, -3.326, 8.287], [-1.941, -3.329, 8.28], [-7.654, -0.008, 10.568], [-3.921, -6.666, 10.585], [-0.069, -6.657, 10.611], [-1.89, -9.978, 10.611], [-5.799, -3.329, 10.675], [-1.96, -3.341, 10.663], [-3.816, -8.878, 11.386], [0.081, -8.879, 11.406], [-5.867, -5.576, 11.468], [-0.031, -2.197, 11.471], [-2.034, -5.584, 11.47], [-3.865, -2.189, 11.481], [-5.104, -6.829, 13.671], [-6.983, -0.956, 13.659], [-3.198, -0.968, 13.719], [-4.89, -2.904, 13.718], [-1.049, -2.896, 13.717], [-3.235, -8.873, 13.703], [0.835, -4.909, 13.726], [-1.319, -6.839, 13.726], [-3.005, -4.914, 13.724], [0.54, -8.871, 13.756], [-5.228, -8.901, 15.215], [-1.251, -0.839, 15.24], [-1.299, -8.907, 15.25], [0.641, -6.95, 15.262], [-5.112, -0.883, 15.303], [-3.219, -6.914, 15.319], [-4.927, -4.858, 15.324], [-6.821, -2.918, 15.333], [-1.081, -4.856, 15.326], [-2.976, -2.934, 15.338], [-3.208, -8.896, 16.85], [-7.012, -0.889, 16.902], [-1.235, -6.896, 16.909], [-3.136, -0.903, 16.911], [-5.108, -6.917, 16.908], [-1.117, -2.868, 16.923], [0.788, -4.918, 16.913], [-3.058, -4.903, 16.936], [-4.967, -2.884, 16.949], [0.654, -8.897, 16.955], [-3.155, -6.91, 18.49], [-3.07, -2.889, 18.514], [-5.023, -4.907, 18.517], [0.705, -6.888, 18.535], [-1.268, -8.893, 18.499], [-5.066, -0.875, 18.502], [-6.933, -2.894, 18.512], [-1.158, -4.901, 18.517], [-5.062, -8.904, 18.528], [-1.205, -0.909, 18.542], [-1.211, -6.899, 20.127], [-1.196, -2.907, 20.139], [-3.122, -4.905, 20.119], [-5.038, -6.893, 20.134], [0.724, -8.897, 20.132], [-3.124, -0.898, 20.134], [-5.045, -2.891, 20.116], [0.722, -4.891, 20.139], [-3.113, -8.894, 20.156], [-6.953, -0.903, 20.146], [-3.1, -6.902, 21.751], [-3.162, -2.903, 21.746], [-5.082, -4.889, 21.746], [0.74, -6.907, 21.73], [-1.141, -8.894, 21.773], [-5.012, -0.903, 21.765], [-7.001, -2.901, 21.755], [-1.242, -4.898, 21.754], [-4.996, -8.891, 21.765], [-1.174, -0.898, 21.75]]}}, {"contact_face": "(210)", "contact_strains_percent": [2.1, -1.2], "area_angstrom2": 76.9, "formula": "Cu35Si96Zn40", "electron_barrier_eV": 0.63, "hole_barrier_eV": 0.49, "interface_energy_J_per_m2": 0.97, "k_mesh": [4, 2, 1], "largest_force_eV_per_angstrom": 0.028, "relaxation_settled": true, "thickest_mixed_layer_angstrom": 0.0, "contact_atoms": 75, "contact_atoms_over_3.6_angstrom_from_the_semiconductors": 52, "structure_from_the_learned_potential": {"lattice_angstrom": [[0.0, 6.662, 0.0], [-11.539, 0.0, 0.0], [3.822, 1.767, 37.781]], "species": ["Cu", "Cu", "Cu", "Cu", "Zn", "Zn", "Zn", "Zn", "Cu", "Cu", "Cu", "Cu", "Zn", "Zn", "Zn", "Zn", "Cu", "Cu", "Cu", "Zn", "Zn", "Zn", "Zn", "Si", "Si", "Si", "Si", "Si", "Si", "Si", "Si", "Si", "Si", "Si", "Si", "Si", "Si", "Si", "Si", "Si", "Si", "Si", "Si", "Si", "Si", "Si", "Si", "Si", "Si", "Si", "Si", "Si", "Si", "Si", "Si", "Si", "Si", "Si", "Si", "Si", "Si", "Si", "Si", "Si", "Si", "Si", "Si", "Si", "Si", "Si", "Si", "Si", "Si", "Si", "Si", "Si", "Si", "Si", "Si", "Si", "Si", "Si", "Si", "Si", "Si", "Si", "Si", "Si", "Si", "Si", "Si", "Si", "Si", "Si", "Si", "Si", "Si", "Si", "Si", "Si", "Si", "Si", "Si", "Si", "Si", "Si", "Si", "Si", "Si", "Si", "Si", "Si", "Si", "Si", "Si", "Si", "Si", "Si", "Si", "Zn", "Zn", "Zn", "Zn", "Cu", "Cu", "Cu", "Zn", "Zn", "Cu", "Zn", "Zn", "Cu", "Cu", "Cu", "Cu", "Zn", "Zn", "Cu", "Cu", "Zn", "Zn", "Cu", "Cu", "Zn", "Zn", "Zn", "Zn", "Cu", "Cu", "Cu", "Cu", "Zn", "Zn", "Zn", "Zn", "Cu", "Cu", "Cu", "Cu", "Zn", "Zn", "Zn", "Zn", "Cu", "Cu", "Cu", "Cu", "Zn", "Zn", "Zn", "Zn"], "cartesian_positions_angstrom": [[-7.679, 3.508, -16.128], [-10.516, 3.557, -15.872], [-4.838, 3.557, -15.877], [-1.908, 3.56, -15.755], [-6.282, 5.606, -15.75], [-9.077, 5.608, -15.752], [-3.347, 5.68, -15.672], [-0.469, 5.679, -15.67], [-7.679, 1.005, -15.256], [-4.85, 0.986, -15.106], [-10.508, 0.989, -15.105], [-1.907, 1.032, -15.028], [-6.354, 2.889, -14.0], [-8.999, 2.888, -13.996], [-0.409, 2.845, -13.835], [-3.41, 2.846, -13.837], [-10.53, 4.95, -13.717], [-4.821, 4.953, -13.721], [-1.91, 5.04, -13.688], [-6.387, 0.145, -13.393], [-8.975, 0.15, -13.391], [-3.405, 0.313, -13.171], [-0.409, 0.31, -13.172], [-7.682, 2.262, -11.689], [-9.711, 5.491, -11.454], [-5.648, 5.493, -11.456], [-3.797, 2.213, -11.428], [-0.027, 2.214, -11.427], [-1.909, 5.517, -11.377], [-7.68, 6.658, -10.796], [-5.771, 3.275, -10.666], [-9.593, 3.274, -10.666], [-1.913, 3.303, -10.55], [-0.004, 6.654, -10.511], [-3.816, 6.654, -10.511], [-7.686, 6.668, -8.349], [-5.777, 3.323, -8.284], [-9.596, 3.323, -8.284], [-1.917, 3.339, -8.21], [-11.535, 6.67, -8.177], [-3.839, 6.671, -8.177], [-7.687, 4.455, -7.493], [-5.788, 1.113, -7.474], [-9.586, 1.113, -7.473], [-3.856, 4.43, -7.458], [-11.518, 4.43, -7.458], [-1.917, 1.123, -7.432], [-5.77, 1.11, -5.104], [-7.693, 4.442, -5.104], [-1.923, 1.11, -5.104], [-3.846, 4.442, -5.104], [-9.616, 1.11, -5.104], [0.0, 4.442, -5.104], [-3.846, 2.221, -4.318], [-5.77, 5.552, -4.318], [0.0, 2.221, -4.318], [-1.923, 5.552, -4.318], [-7.693, 2.221, -4.318], [-9.616, 5.552, -4.318], [-3.846, 2.221, -1.963], [-5.77, 5.552, -1.963], [0.0, 2.221, -1.963], [-1.923, 5.552, -1.963], [-7.693, 2.221, -1.963], [-9.616, 5.552, -1.963], [-1.923, 3.331, -1.178], [-3.846, 6.662, -1.178], [-9.616, 3.331, -1.178], [0.0, 6.662, -1.178], [-5.77, 3.331, -1.178], [-7.693, 6.662, -1.178], [-1.923, 3.331, 1.178], [-3.846, 6.662, 1.178], [-9.616, 3.331, 1.178], [0.0, 6.662, 1.178], [-5.77, 3.331, 1.178], [-7.693, 6.662, 1.178], [0.0, 4.442, 1.963], [-1.923, 1.11, 1.963], [-7.693, 4.442, 1.963], [-9.616, 1.11, 1.963], [-3.846, 4.442, 1.963], [-5.77, 1.11, 1.963], [0.0, 4.442, 4.318], [-1.923, 1.11, 4.318], [-7.693, 4.442, 4.318], [-9.616, 1.11, 4.318], [-3.846, 4.442, 4.318], [-5.77, 1.11, 4.318], [-9.616, 5.552, 5.104], [0.0, 2.221, 5.104], [-5.77, 5.552, 5.104], [-7.693, 2.221, 5.104], [-1.923, 5.552, 5.104], [-3.846, 2.221, 5.104], [-9.623, 5.536, 7.438], [-0.02, 2.226, 7.463], [-7.682, 2.225, 7.462], [-1.946, 5.543, 7.471], [-5.758, 5.545, 7.47], [-3.853, 2.214, 7.484], [-11.544, 6.651, 8.193], [-7.702, 6.65, 8.194], [-9.621, 3.318, 8.216], [-1.943, 3.334, 8.291], [-5.763, 3.336, 8.292], [-3.852, 6.66, 8.306], [-11.54, 0.004, 10.534], [-7.719, 0.006, 10.534], [-9.629, 3.348, 10.557], [-1.944, 3.383, 10.676], [-5.774, 3.385, 10.678], [-3.859, 0.029, 10.712], [-9.63, 1.136, 11.403], [-11.511, 4.435, 11.444], [-7.748, 4.436, 11.442], [-1.861, 1.156, 11.473], [-5.858, 1.157, 11.472], [-3.86, 4.452, 11.643], [-11.146, 6.318, 13.192], [-8.101, 6.318, 13.196], [-2.517, 6.263, 13.344], [-5.205, 6.266, 13.35], [-9.625, 1.556, 13.722], [-6.538, 1.626, 13.775], [-1.177, 1.619, 13.777], [-11.144, 3.706, 13.838], [-8.111, 3.709, 13.839], [-3.857, 1.638, 14.042], [-2.52, 3.78, 14.08], [-5.195, 3.782, 14.079], [-9.626, 5.559, 15.032], [-0.969, 5.573, 15.136], [-6.744, 5.572, 15.142], [-3.856, 5.692, 15.329], [-11.068, 0.92, 15.706], [-8.185, 0.92, 15.706], [-9.626, 3.033, 15.781], [-0.958, 3.042, 15.938], [-2.34, 0.932, 15.929], [-5.375, 0.933, 15.928], [-6.755, 3.044, 15.938], [-3.854, 3.05, 16.2], [-8.249, 4.83, 16.952], [-11.007, 4.831, 16.951], [-2.339, 4.889, 17.082], [-5.373, 4.888, 17.082], [-9.626, 0.126, 17.796], [-0.821, 0.125, 17.819], [-3.857, 0.166, 17.809], [-6.89, 0.124, 17.818], [-8.236, 2.273, 17.98], [-11.018, 2.273, 17.981], [-2.337, 2.263, 18.145], [-5.375, 2.263, 18.145], [-9.626, 4.177, 18.939], [-0.836, 4.198, 18.91], [-3.856, 4.19, 18.889], [-6.875, 4.198, 18.908], [-8.24, 6.096, 19.874], [-11.013, 6.096, 19.873], [-2.349, 6.104, 19.725], [-5.366, 6.104, 19.726], [-9.625, 1.602, 20.056], [-0.851, 1.554, 20.062], [-3.856, 1.519, 20.059], [-6.861, 1.555, 20.061], [-8.203, 3.54, 20.89], [-11.049, 3.538, 20.891], [-2.353, 3.474, 20.714], [-5.361, 3.474, 20.713]]}, "structure_relaxed_in_r2scan": {"lattice_angstrom": [[0.0, 6.662, 0.0], [-11.539, 0.0, 0.0], [3.823, 1.466, 37.824]], "species": ["Cu", "Cu", "Cu", "Cu", "Zn", "Zn", "Zn", "Zn", "Cu", "Cu", "Cu", "Cu", "Zn", "Zn", "Zn", "Zn", "Cu", "Cu", "Cu", "Zn", "Zn", "Zn", "Zn", "Si", "Si", "Si", "Si", "Si", "Si", "Si", "Si", "Si", "Si", "Si", "Si", "Si", "Si", "Si", "Si", "Si", "Si", "Si", "Si", "Si", "Si", "Si", "Si", "Si", "Si", "Si", "Si", "Si", "Si", "Si", "Si", "Si", "Si", "Si", "Si", "Si", "Si", "Si", "Si", "Si", "Si", "Si", "Si", "Si", "Si", "Si", "Si", "Si", "Si", "Si", "Si", "Si", "Si", "Si", "Si", "Si", "Si", "Si", "Si", "Si", "Si", "Si", "Si", "Si", "Si", "Si", "Si", "Si", "Si", "Si", "Si", "Si", "Si", "Si", "Si", "Si", "Si", "Si", "Si", "Si", "Si", "Si", "Si", "Si", "Si", "Si", "Si", "Si", "Si", "Si", "Si", "Si", "Si", "Si", "Si", "Zn", "Zn", "Zn", "Zn", "Cu", "Cu", "Cu", "Zn", "Zn", "Cu", "Zn", "Zn", "Cu", "Cu", "Cu", "Cu", "Zn", "Zn", "Cu", "Cu", "Zn", "Zn", "Cu", "Cu", "Zn", "Zn", "Zn", "Zn", "Cu", "Cu", "Cu", "Cu", "Zn", "Zn", "Zn", "Zn", "Cu", "Cu", "Cu", "Cu", "Zn", "Zn", "Zn", "Zn", "Cu", "Cu", "Cu", "Cu", "Zn", "Zn", "Zn", "Zn"], "cartesian_positions_angstrom": [[-7.682, 3.655, -16.131], [-10.525, 3.676, -15.875], [-4.829, 3.677, -15.88], [-1.91, 3.692, -15.773], [-6.238, 5.726, -15.808], [-9.121, 5.729, -15.805], [-3.351, 5.813, -15.67], [-0.467, 5.812, -15.668], [-7.678, 1.06, -15.293], [-4.888, 1.092, -15.151], [-10.472, 1.094, -15.148], [-1.909, 1.144, -15.07], [-6.345, 2.947, -14.043], [-9.011, 2.945, -14.033], [-0.402, 2.895, -13.84], [-3.419, 2.893, -13.842], [-10.539, 4.992, -13.718], [-4.819, 4.988, -13.719], [-1.912, 5.06, -13.68], [-6.359, 0.182, -13.407], [-9.001, 0.19, -13.401], [-3.395, 0.363, -13.21], [-0.426, 0.362, -13.209], [-7.692, 2.203, -11.663], [-9.708, 5.439, -11.473], [-5.667, 5.439, -11.474], [-3.798, 2.163, -11.418], [-0.039, 2.164, -11.416], [-1.918, 5.473, -11.375], [-7.688, 6.589, -10.752], [-5.774, 3.228, -10.666], [-9.606, 3.23, -10.66], [-1.919, 3.262, -10.542], [-0.006, 6.601, -10.514], [-3.83, 6.601, -10.514], [-7.69, 6.643, -8.325], [-5.778, 3.295, -8.287], [-9.604, 3.293, -8.283], [-1.921, 3.311, -8.204], [-11.536, 6.644, -8.18], [-3.845, 6.643, -8.18], [-7.691, 4.423, -7.492], [-5.787, 1.088, -7.466], [-9.594, 1.086, -7.465], [-3.86, 4.406, -7.457], [-11.522, 4.407, -7.456], [-1.921, 1.093, -7.432], [-5.77, 1.11, -5.104], [-7.693, 4.442, -5.104], [-1.923, 1.11, -5.104], [-3.846, 4.442, -5.104], [-9.616, 1.11, -5.104], [0.0, 4.442, -5.104], [-3.846, 2.221, -4.318], [-5.77, 5.552, -4.318], [0.0, 2.221, -4.318], [-1.923, 5.552, -4.318], [-7.693, 2.221, -4.318], [-9.616, 5.552, -4.318], [-3.846, 2.221, -1.963], [-5.77, 5.552, -1.963], [0.0, 2.221, -1.963], [-1.923, 5.552, -1.963], [-7.693, 2.221, -1.963], [-9.616, 5.552, -1.963], [-1.923, 3.331, -1.178], [-3.846, 6.662, -1.178], [-9.616, 3.331, -1.178], [0.0, 6.662, -1.178], [-5.77, 3.331, -1.178], [-7.693, 6.662, -1.178], [-1.923, 3.331, 1.178], [-3.846, 6.662, 1.178], [-9.616, 3.331, 1.178], [0.0, 6.662, 1.178], [-5.77, 3.331, 1.178], [-7.693, 6.662, 1.178], [0.0, 4.442, 1.963], [-1.923, 1.11, 1.963], [-7.693, 4.442, 1.963], [-9.616, 1.11, 1.963], [-3.846, 4.442, 1.963], [-5.77, 1.11, 1.963], [0.0, 4.442, 4.318], [-1.923, 1.11, 4.318], [-7.693, 4.442, 4.318], [-9.616, 1.11, 4.318], [-3.846, 4.442, 4.318], [-5.77, 1.11, 4.318], [-9.616, 5.552, 5.104], [0.0, 2.221, 5.104], [-5.77, 5.552, 5.104], [-7.693, 2.221, 5.104], [-1.923, 5.552, 5.104], [-3.846, 2.221, 5.104], [-9.618, 5.573, 7.433], [-0.019, 2.26, 7.457], [-7.677, 2.261, 7.458], [-1.941, 5.578, 7.464], [-5.756, 5.579, 7.464], [-3.848, 2.255, 7.485], [-11.54, 6.688, 8.182], [-7.696, 6.688, 8.182], [-9.618, 3.354, 8.201], [-1.935, 3.374, 8.294], [-5.762, 3.375, 8.296], [-3.848, 6.697, 8.289], [-11.529, 0.076, 10.517], [-7.71, 0.077, 10.517], [-9.619, 3.41, 10.536], [-1.932, 3.448, 10.678], [-5.766, 3.449, 10.681], [-3.85, 0.102, 10.683], [-9.62, 1.206, 11.39], [-11.492, 4.512, 11.413], [-7.748, 4.513, 11.414], [-1.852, 1.223, 11.474], [-5.848, 1.223, 11.474], [-3.848, 4.533, 11.62], [-11.149, 6.332, 13.206], [-8.101, 6.331, 13.206], [-2.504, 6.307, 13.375], [-5.21, 6.308, 13.378], [-9.623, 1.59, 13.702], [-6.547, 1.659, 13.766], [-1.166, 1.657, 13.766], [-11.135, 3.722, 13.816], [-8.116, 3.723, 13.816], [-3.856, 1.654, 14.112], [-2.518, 3.787, 14.14], [-5.195, 3.786, 14.146], [-9.626, 5.52, 15.039], [-0.976, 5.542, 15.154], [-6.737, 5.542, 15.155], [-3.856, 5.716, 15.363], [-11.05, 0.858, 15.705], [-8.202, 0.857, 15.707], [-9.626, 2.993, 15.784], [-0.91, 3.002, 15.927], [-2.29, 0.905, 15.951], [-5.422, 0.906, 15.952], [-6.804, 3.002, 15.929], [-3.854, 3.003, 16.238], [-8.25, 4.787, 16.969], [-11.002, 4.787, 16.968], [-2.331, 4.837, 17.101], [-5.381, 4.836, 17.101], [-9.626, 0.066, 17.863], [-0.802, 0.068, 17.85], [-3.856, 0.136, 17.805], [-6.91, 0.068, 17.85], [-8.226, 2.218, 17.977], [-11.026, 2.218, 17.977], [-2.354, 2.197, 18.177], [-5.358, 2.197, 18.177], [-9.626, 4.086, 18.967], [-0.843, 4.099, 18.931], [-3.857, 4.108, 18.888], [-6.869, 4.099, 18.932], [-8.218, 5.964, 19.911], [-11.033, 5.965, 19.91], [-2.363, 5.976, 19.72], [-5.35, 5.977, 19.721], [-9.625, 1.475, 20.067], [-0.83, 1.44, 20.067], [-3.856, 1.356, 20.091], [-6.882, 1.44, 20.067], [-8.196, 3.403, 20.918], [-11.054, 3.402, 20.917], [-2.375, 3.338, 20.717], [-5.338, 3.336, 20.718]]}}, {"contact_face": "(100)", "contact_strains_percent": [2.7, -6.8], "area_angstrom2": 89.7, "formula": "Cu44Si114Zn53", "electron_barrier_eV": 0.64, "hole_barrier_eV": 0.48, "interface_energy_J_per_m2": 0.95, "k_mesh": [4, 2, 1], "largest_force_eV_per_angstrom": 0.027, "relaxation_settled": true, "thickest_mixed_layer_angstrom": 0.1, "contact_atoms": 97, "contact_atoms_over_3.6_angstrom_from_the_semiconductors": 67, "structure_from_the_learned_potential": {"lattice_angstrom": [[0.0, 6.662, 0.0], [-13.463, -3.331, 0.0], [-2.929, 1.298, 39.52]], "species": ["Zn", "Zn", "Zn", "Zn", "Zn", "Zn", "Zn", "Zn", "Zn", "Zn", "Zn", "Cu", "Cu", "Cu", "Cu", "Cu", "Cu", "Cu", "Cu", "Cu", "Cu", "Cu", "Si", "Zn", "Zn", "Zn", "Zn", "Zn", "Zn", "Zn", "Zn", "Zn", "Zn", "Si", "Si", "Si", "Si", "Si", "Si", "Si", "Si", "Si", "Si", "Si", "Si", "Si", "Si", "Si", "Si", "Si", "Si", "Si", "Si", "Si", "Si", "Si", "Si", "Si", "Si", "Si", "Si", "Si", "Si", "Si", "Si", "Si", "Si", "Si", "Si", "Si", "Si", "Si", "Si", "Si", "Si", "Si", "Si", "Si", "Si", "Si", "Si", "Si", "Si", "Si", "Si", "Si", "Si", "Si", "Si", "Si", "Si", "Si", "Si", "Si", "Si", "Si", "Si", "Si", "Si", "Si", "Si", "Si", "Si", "Si", "Si", "Si", "Si", "Si", "Si", "Si", "Si", "Si", "Si", "Si", "Si", "Si", "Si", "Si", "Si", "Si", "Si", "Si", "Si", "Si", "Si", "Si", "Si", "Si", "Si", "Si", "Si", "Si", "Si", "Si", "Si", "Si", "Si", "Si", "Si", "Si", "Si", "Si", "Si", "Si", "Si", "Zn", "Zn", "Zn", "Zn", "Zn", "Zn", "Zn", "Zn", "Zn", "Zn", "Si", "Cu", "Cu", "Cu", "Cu", "Cu", "Cu", "Cu", "Cu", "Cu", "Cu", "Cu", "Zn", "Zn", "Zn", "Zn", "Zn", "Zn", "Zn", "Zn", "Zn", "Zn", "Zn", "Cu", "Cu", "Cu", "Cu", "Cu", "Cu", "Cu", "Cu", "Cu", "Cu", "Cu", "Zn", "Zn", "Zn", "Zn", "Zn", "Zn", "Zn", "Zn", "Zn", "Zn", "Zn", "Cu", "Cu", "Cu", "Cu", "Cu", "Cu", "Cu", "Cu", "Cu", "Cu", "Cu"], "cartesian_positions_angstrom": [[-1.332, 1.901, -16.903], [-7.507, 2.089, -16.825], [-12.409, -0.298, -16.908], [-0.022, 5.527, -16.615], [-2.478, 4.482, -16.661], [-9.952, 0.834, -16.834], [-11.046, 3.277, -16.558], [-3.796, 0.665, -16.744], [-4.981, 3.275, -16.702], [-8.617, -2.048, -16.548], [-6.177, -0.762, -16.605], [-13.011, -2.326, -15.379], [-0.636, 3.613, -15.121], [-3.011, 2.556, -15.176], [-10.646, -1.193, -15.336], [-1.924, -0.031, -15.301], [-11.689, 1.276, -15.03], [-4.301, 5.277, -15.159], [-8.057, 0.124, -15.253], [-9.263, 2.54, -15.006], [-5.648, 1.35, -15.156], [-6.774, 3.847, -14.998], [-7.434, 1.942, -13.689], [-11.218, 3.456, -13.768], [-8.762, -1.93, -13.747], [-6.216, -0.681, -13.696], [-2.455, 4.632, -13.694], [-12.327, -0.664, -13.582], [-9.84, 0.474, -13.565], [-1.237, 1.694, -13.596], [-0.131, 5.715, -13.719], [-3.736, 0.638, -13.649], [-4.798, 3.263, -13.59], [-11.548, 2.301, -11.564], [-3.841, 2.21, -11.48], [-1.896, 5.505, -11.461], [-9.516, -1.052, -11.475], [-0.034, 2.19, -11.416], [-5.786, -1.1, -11.392], [-7.663, 2.178, -11.352], [-11.516, 0.039, -10.731], [-3.834, -0.024, -10.641], [-13.45, 3.313, -10.596], [-5.758, 3.331, -10.608], [-9.61, 3.358, -10.672], [-1.933, 3.316, -10.596], [-7.659, -0.006, -10.488], [-11.539, 0.013, -8.312], [-3.83, 0.002, -8.262], [-13.459, 3.324, -8.238], [-5.758, 3.335, -8.243], [-9.614, 3.339, -8.285], [-1.924, 3.321, -8.237], [-7.69, 0.005, -8.17], [-11.53, -2.208, -7.483], [-13.457, 1.103, -7.469], [-9.631, 1.123, -7.466], [-3.839, 4.445, -7.46], [-1.918, 1.105, -7.454], [-5.748, 1.115, -7.454], [-7.692, 4.433, -7.455], [-7.693, 4.442, -5.104], [-3.846, 4.442, -5.104], [-5.77, 1.11, -5.104], [0.0, 4.442, -5.104], [-1.923, 1.11, -5.104], [-9.616, 1.11, -5.104], [-11.539, -2.221, -5.104], [-5.77, -1.11, -4.318], [-1.923, 5.552, -4.318], [-3.846, 2.221, -4.318], [-11.539, 2.221, -4.318], [0.0, 2.221, -4.318], [-7.693, 2.221, -4.318], [-9.616, -1.11, -4.318], [-5.77, -1.11, -1.963], [-1.923, 5.552, -1.963], [-3.846, 2.221, -1.963], [-11.539, 2.221, -1.963], [0.0, 2.221, -1.963], [-7.693, 2.221, -1.963], [-9.616, -1.11, -1.963], [-3.846, 0.0, -1.178], [0.0, 6.662, -1.178], [-1.923, 3.331, -1.178], [-9.616, 3.331, -1.178], [-11.539, 0.0, -1.178], [-5.77, 3.331, -1.178], [-7.693, 0.0, -1.178], [-3.846, 0.0, 1.178], [0.0, 6.662, 1.178], [-1.923, 3.331, 1.178], [-9.616, 3.331, 1.178], [-11.539, 0.0, 1.178], [-5.77, 3.331, 1.178], [-7.693, 0.0, 1.178], [-1.923, 1.11, 1.963], [-11.539, -2.221, 1.963], [0.0, 4.442, 1.963], [-7.693, 4.442, 1.963], [-9.616, 1.11, 1.963], [-3.846, 4.442, 1.963], [-5.77, 1.11, 1.963], [-1.923, 1.11, 4.318], [-11.539, -2.221, 4.318], [0.0, 4.442, 4.318], [-7.693, 4.442, 4.318], [-9.616, 1.11, 4.318], [-3.846, 4.442, 4.318], [-5.77, 1.11, 4.318], [0.0, 2.221, 5.104], [-9.616, -1.11, 5.104], [-11.539, 2.221, 5.104], [-5.77, -1.11, 5.104], [-7.693, 2.221, 5.104], [-1.923, 5.552, 5.104], [-3.846, 2.221, 5.104], [-7.695, 2.23, 7.456], [-9.637, -1.114, 7.454], [-0.008, 2.225, 7.456], [-11.546, 2.216, 7.46], [-5.756, -1.126, 7.466], [-1.93, 5.562, 7.468], [-3.854, 2.206, 7.483], [-7.696, -0.006, 8.17], [-13.461, -3.323, 8.237], [-9.628, 3.329, 8.243], [-1.928, 3.341, 8.235], [-5.771, 3.32, 8.284], [-11.557, -0.003, 8.261], [-3.849, -0.014, 8.312], [-7.73, 0.006, 10.488], [-13.452, -3.318, 10.596], [-9.63, 3.332, 10.608], [-5.778, 3.304, 10.672], [-1.939, 3.349, 10.593], [-11.555, 0.026, 10.638], [-3.87, -0.04, 10.729], [-9.602, 1.101, 11.39], [-7.724, 4.484, 11.351], [-1.892, 1.14, 11.41], [-0.031, 4.486, 11.459], [-5.87, 1.052, 11.469], [-11.546, -2.207, 11.473], [-3.84, 4.36, 11.559], [-11.653, -0.646, 13.638], [-10.596, 3.404, 13.59], [-1.797, 4.278, 13.714], [-0.692, 1.637, 13.587], [-12.938, 2.028, 13.691], [-3.062, 0.662, 13.572], [-9.168, 0.675, 13.687], [-5.554, -0.467, 13.556], [-4.173, 3.204, 13.761], [-6.624, 1.933, 13.743], [-7.961, 4.713, 13.689], [-8.617, 2.807, 14.995], [-9.743, -1.345, 15.157], [-6.123, 4.128, 14.999], [-11.085, 1.372, 15.15], [-7.333, -0.123, 15.249], [-3.703, 5.387, 15.021], [-13.464, 0.026, 15.295], [-12.383, -2.551, 15.178], [-4.743, 1.19, 15.331], [-1.292, 6.381, 15.118], [-2.378, 2.318, 15.374], [-6.773, 2.049, 16.546], [-9.215, 0.763, 16.608], [-10.411, 3.384, 16.689], [-5.437, -0.835, 16.83], [-4.345, 3.384, 16.553], [-11.596, -0.661, 16.747], [-12.911, 2.176, 16.648], [-1.909, 4.464, 16.604], [-2.983, 0.296, 16.904], [-7.88, 4.572, 16.816], [-0.597, 1.431, 16.903], [-1.148, 6.074, 18.421], [-13.52, 0.261, 18.088], [-12.2, -2.692, 18.354], [-3.594, 4.961, 18.435], [-2.536, 2.524, 18.056], [-6.024, 3.789, 18.366], [-4.933, 1.357, 18.037], [-8.517, 2.6, 18.273], [-7.385, 0.074, 18.082], [-11.038, 1.422, 18.154], [-9.774, -1.316, 18.222], [-0.668, 1.649, 19.618], [-12.765, 1.959, 19.899], [-11.661, -0.533, 19.673], [-3.111, 0.527, 19.602], [-1.745, 4.101, 19.915], [-5.555, -0.662, 19.62], [-4.187, 2.979, 19.896], [-7.954, 4.672, 19.709], [-6.657, 1.828, 19.836], [-10.364, 3.292, 19.812], [-9.159, 0.647, 19.754], [-1.26, 6.328, 21.08], [-13.382, -0.06, 21.477], [-12.293, -2.491, 21.15], [-3.705, 5.213, 21.09], [-2.32, 2.104, 21.46], [-6.116, 3.98, 21.158], [-4.802, 1.04, 21.428], [-8.54, 2.601, 21.289], [-7.282, -0.116, 21.366], [-10.929, 1.22, 21.429], [-9.803, -1.297, 21.245]]}, "structure_relaxed_in_r2scan": {"lattice_angstrom": [[0.0, 6.662, 0.0], [-13.463, -3.331, 0.0], [-2.932, 1.276, 39.528]], "species": ["Zn", "Zn", "Zn", "Zn", "Zn", "Zn", "Zn", "Zn", "Zn", "Zn", "Zn", "Cu", "Cu", "Cu", "Cu", "Cu", "Cu", "Cu", "Cu", "Cu", "Cu", "Cu", "Si", "Zn", "Zn", "Zn", "Zn", "Zn", "Zn", "Zn", "Zn", "Zn", "Zn", "Si", "Si", "Si", "Si", "Si", "Si", "Si", "Si", "Si", "Si", "Si", "Si", "Si", "Si", "Si", "Si", "Si", "Si", "Si", "Si", "Si", "Si", "Si", "Si", "Si", "Si", "Si", "Si", "Si", "Si", "Si", "Si", "Si", "Si", "Si", "Si", "Si", "Si", "Si", "Si", "Si", "Si", "Si", "Si", "Si", "Si", "Si", "Si", "Si", "Si", "Si", "Si", "Si", "Si", "Si", "Si", "Si", "Si", "Si", "Si", "Si", "Si", "Si", "Si", "Si", "Si", "Si", "Si", "Si", "Si", "Si", "Si", "Si", "Si", "Si", "Si", "Si", "Si", "Si", "Si", "Si", "Si", "Si", "Si", "Si", "Si", "Si", "Si", "Si", "Si", "Si", "Si", "Si", "Si", "Si", "Si", "Si", "Si", "Si", "Si", "Si", "Si", "Si", "Si", "Si", "Si", "Si", "Si", "Si", "Si", "Si", "Si", "Zn", "Zn", "Zn", "Zn", "Zn", "Zn", "Zn", "Zn", "Zn", "Zn", "Si", "Cu", "Cu", "Cu", "Cu", "Cu", "Cu", "Cu", "Cu", "Cu", "Cu", "Cu", "Zn", "Zn", "Zn", "Zn", "Zn", "Zn", "Zn", "Zn", "Zn", "Zn", "Zn", "Cu", "Cu", "Cu", "Cu", "Cu", "Cu", "Cu", "Cu", "Cu", "Cu", "Cu", "Zn", "Zn", "Zn", "Zn", "Zn", "Zn", "Zn", "Zn", "Zn", "Zn", "Zn", "Cu", "Cu", "Cu", "Cu", "Cu", "Cu", "Cu", "Cu", "Cu", "Cu", "Cu"], "cartesian_positions_angstrom": [[-1.326, 1.907, -16.919], [-7.511, 2.091, -16.841], [-12.4, -0.294, -16.937], [-0.016, 5.528, -16.611], [-2.475, 4.51, -16.651], [-9.93, 0.833, -16.854], [-11.036, 3.295, -16.559], [-3.791, 0.672, -16.753], [-4.981, 3.284, -16.701], [-8.615, -2.025, -16.555], [-6.17, -0.746, -16.616], [-12.994, -2.308, -15.403], [-0.635, 3.604, -15.126], [-2.99, 2.564, -15.195], [-10.644, -1.178, -15.33], [-1.912, 0.0, -15.312], [-11.667, 1.254, -15.07], [-4.304, 5.273, -15.159], [-8.042, 0.136, -15.243], [-9.243, 2.575, -15.001], [-5.651, 1.35, -15.162], [-6.802, 3.832, -15.006], [-7.432, 1.931, -13.666], [-11.227, 3.441, -13.772], [-8.763, -1.889, -13.735], [-6.208, -0.714, -13.699], [-2.445, 4.65, -13.706], [-12.336, -0.655, -13.59], [-9.829, 0.502, -13.574], [-1.212, 1.674, -13.602], [-0.112, 5.688, -13.763], [-3.719, 0.655, -13.675], [-4.793, 3.261, -13.62], [-11.558, 2.319, -11.536], [-3.858, 2.22, -11.469], [-1.917, 5.488, -11.45], [-9.516, -1.078, -11.448], [-0.047, 2.194, -11.406], [-5.816, -1.086, -11.376], [-7.662, 2.176, -11.333], [-11.517, 0.039, -10.739], [-3.847, -0.024, -10.644], [-13.476, 3.313, -10.596], [-5.764, 3.344, -10.587], [-9.609, 3.345, -10.642], [-1.943, 3.311, -10.578], [-7.678, -0.006, -10.466], [-11.538, 0.013, -8.32], [-3.836, -0.0, -8.264], [-13.47, 3.321, -8.241], [-5.761, 3.337, -8.229], [-9.613, 3.335, -8.268], [-1.93, 3.312, -8.229], [-7.698, 0.01, -8.154], [-11.539, -2.211, -7.488], [-13.458, 1.096, -7.472], [-9.637, 1.119, -7.46], [-3.84, 4.444, -7.458], [-1.923, 1.097, -7.452], [-5.753, 1.112, -7.452], [-7.695, 4.432, -7.451], [-7.693, 4.442, -5.104], [-3.846, 4.442, -5.104], [-5.77, 1.11, -5.104], [0.0, 4.442, -5.104], [-1.923, 1.11, -5.104], [-9.616, 1.11, -5.104], [-11.539, -2.221, -5.104], [-5.77, -1.11, -4.318], [-1.923, 5.552, -4.318], [-3.846, 2.221, -4.318], [-11.539, 2.221, -4.318], [0.0, 2.221, -4.318], [-7.693, 2.221, -4.318], [-9.616, -1.11, -4.318], [-5.77, -1.11, -1.963], [-1.923, 5.552, -1.963], [-3.846, 2.221, -1.963], [-11.539, 2.221, -1.963], [0.0, 2.221, -1.963], [-7.693, 2.221, -1.963], [-9.616, -1.11, -1.963], [-3.846, 0.0, -1.178], [0.0, 6.662, -1.178], [-1.923, 3.331, -1.178], [-9.616, 3.331, -1.178], [-11.539, 0.0, -1.178], [-5.77, 3.331, -1.178], [-7.693, 0.0, -1.178], [-3.846, 0.0, 1.178], [0.0, 6.662, 1.178], [-1.923, 3.331, 1.178], [-9.616, 3.331, 1.178], [-11.539, 0.0, 1.178], [-5.77, 3.331, 1.178], [-7.693, 0.0, 1.178], [-1.923, 1.11, 1.963], [-11.539, -2.221, 1.963], [0.0, 4.442, 1.963], [-7.693, 4.442, 1.963], [-9.616, 1.11, 1.963], [-3.846, 4.442, 1.963], [-5.77, 1.11, 1.963], [-1.923, 1.11, 4.318], [-11.539, -2.221, 4.318], [0.0, 4.442, 4.318], [-7.693, 4.442, 4.318], [-9.616, 1.11, 4.318], [-3.846, 4.442, 4.318], [-5.77, 1.11, 4.318], [0.0, 2.221, 5.104], [-9.616, -1.11, 5.104], [-11.539, 2.221, 5.104], [-5.77, -1.11, 5.104], [-7.693, 2.221, 5.104], [-1.923, 5.552, 5.104], [-3.846, 2.221, 5.104], [-7.691, 2.23, 7.451], [-9.633, -1.112, 7.452], [0.0, 2.234, 7.451], [-11.545, 2.219, 7.457], [-5.748, -1.118, 7.459], [-1.927, 5.567, 7.471], [-3.847, 2.211, 7.488], [-7.688, -0.009, 8.152], [-13.455, -3.312, 8.228], [-9.624, 3.326, 8.228], [-1.916, 3.342, 8.239], [-5.772, 3.328, 8.268], [-11.55, 0.0, 8.263], [-3.847, -0.013, 8.318], [-7.708, 0.007, 10.464], [-13.442, -3.31, 10.576], [-9.621, 3.32, 10.584], [-5.776, 3.319, 10.642], [-1.909, 3.351, 10.593], [-11.538, 0.025, 10.641], [-3.868, -0.038, 10.736], [-9.57, 1.088, 11.371], [-7.724, 4.488, 11.332], [-1.876, 1.139, 11.402], [-0.006, 4.506, 11.448], [-5.869, 1.078, 11.444], [-11.527, -2.22, 11.467], [-3.826, 4.345, 11.533], [-11.669, -0.653, 13.668], [-10.596, 3.404, 13.622], [-1.814, 4.309, 13.759], [-0.715, 1.662, 13.596], [-12.943, 2.017, 13.703], [-3.054, 0.659, 13.584], [-9.179, 0.718, 13.694], [-5.562, -0.496, 13.57], [-4.16, 3.224, 13.768], [-6.625, 1.893, 13.73], [-7.956, 4.737, 13.664], [-8.584, 2.833, 15.002], [-9.738, -1.34, 15.16], [-6.144, 4.092, 14.995], [-11.082, 1.386, 15.153], [-7.347, -0.128, 15.24], [-3.722, 5.413, 15.064], [-13.475, 0.002, 15.307], [-12.401, -2.555, 15.191], [-4.744, 1.183, 15.326], [-1.292, 6.395, 15.12], [-2.394, 2.311, 15.399], [-6.772, 2.032, 16.552], [-9.218, 0.752, 16.615], [-10.409, 3.384, 16.69], [-5.456, -0.827, 16.848], [-4.351, 3.373, 16.554], [-11.599, -0.665, 16.752], [-12.913, 2.157, 16.641], [-1.91, 4.47, 16.603], [-2.988, 0.3, 16.932], [-7.875, 4.577, 16.833], [-0.6, 1.43, 16.916], [-1.136, 6.078, 18.408], [-13.536, 0.251, 18.091], [-12.201, -2.704, 18.347], [-3.604, 4.956, 18.432], [-2.538, 2.529, 18.07], [-6.019, 3.783, 18.368], [-4.93, 1.357, 18.048], [-8.529, 2.599, 18.258], [-7.391, 0.076, 18.091], [-11.039, 1.418, 18.149], [-9.778, -1.325, 18.229], [-0.667, 1.639, 19.62], [-12.764, 1.947, 19.897], [-11.656, -0.541, 19.67], [-3.107, 0.498, 19.615], [-1.749, 4.117, 19.909], [-5.555, -0.662, 19.627], [-4.189, 2.976, 19.902], [-7.952, 4.655, 19.702], [-6.663, 1.825, 19.848], [-10.368, 3.293, 19.824], [-9.16, 0.642, 19.758], [-1.252, 6.322, 21.091], [-13.388, -0.073, 21.474], [-12.3, -2.497, 21.156], [-3.72, 5.198, 21.113], [-2.318, 2.086, 21.453], [-6.117, 3.985, 21.173], [-4.787, 1.035, 21.432], [-8.54, 2.603, 21.291], [-7.284, -0.129, 21.374], [-10.927, 1.205, 21.43], [-9.793, -1.311, 21.264]]}}], "notes_on_the_results": {"notes": ["the search could add or remove atoms at the chemical potentials given, as if from a reservoir, and the interface energy includes what that gained; had the two crystals been their only source, with pure elements left over, the same cells would give 1.01 J/m², or less if those elements reacted in turn"]}, "run_times": ["structure search with the learned potential PET-MAD, 8 runs (91 to 239 atoms): 494 to 1,537 s each on 16 vCPUs (AMD EPYC, Intel Xeon).", "r²SCAN relaxation in our DFT code, 4 runs (170 to 211 atoms): 179 to 271 s each on 16 vCPUs (AMD EPYC, Intel Xeon).", "r²SCAN single point in our DFT code (170 atoms): 413 s on 16 vCPUs (AMD EPYC).", "r²SCAN single point in our DFT code, 3 runs (171 to 211 atoms): 118 to 444 s each on 16 vCPUs (AMD EPYC, Intel Xeon)."]}